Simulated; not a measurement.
{"formula": "Al0.75Ir0.25F3", "space_group": "R-3c", "property": "random alloy", "of": {"alloy": "Al1-xIrxF3", "x": 0.25}, "method": {"name": "r²SCAN on a special quasirandom cell of 128 atoms, at 0 K and without the entropy of mixing; the gap is HSE06's without spin–orbit coupling, self-consistent on one k-point, plus what a dense mesh adds in the end members, and with degenerate band edges averaged", "program": "The DFT code, and icet 4.0 for the arrangement", "known_error": "In our tests on nine compounds of Pd, Pt or Ir without moments, none an oxide, fluoride or chloride, HSE06 missed the measured gap by 0.3 eV on average, either way."}, "notes": ["The distances are means over each shared site's 6 nearest atoms.", "The formation energy is relative to fcc Al, fcc Ir and F₂ molecules.", "Coordinates of k are in the reciprocal axes of the conventional cell."], "structure": {"cell": {"a": 4.86, "c": 12.857}, "sites": [[{"Al": 0.75, "Ir": 0.25}, "6b", 0, 0, 0], ["F", "18e", 0.3832, 0, 0.25]], "relaxed_in": "r²SCAN", "starting_structure": "one between the relaxed AlF3 and IrF3, both begun in the structure of AlF3, which is a measured one from the Crystallography Open Database"}, "values": {"band_gap_eV": 4.26, "band_gap_with_spin_orbit_eV": null, "gap_type": null, "bowing_at_this_x_eV": null, "end_members_gaps_in_this_structure_eV": {"AlF3": 10.52}, "mixing_energy_meV_per_atom": 27.1, "interaction_parameter_eV_per_shared_site": 0.578, "formation_energy_eV_per_atom": -3.259, "density_g_per_cm3": 4.75, "volume_Å3_per_atom": 10.96, "volume_above_vegards_law_percent": -1.1, "mean_nearest_neighbour_distances_Å": {"Al–F": 1.81, "Ir–F": 2.0}}, "ground_state": {"method": "r²SCAN", "program": "dft", "energy_above_hull_meV_per_atom": 27}, "notes_on_the_results": {"notes": ["The valence top has only 20% of its weight at zone-boundary point k = (0, 0.5, 1) and the conduction bottom has only 21% of its weight at zone-boundary point k = (0, 0.5, 1), unlike an end member's, so the gap counts as neither direct nor indirect. It may be narrower in a larger cell.", "The gap with spin–orbit coupling has no value, since the valence top's levels lie 0.15 eV apart in this cell, and the coupling moves them differently. Taken as it stands, the coupling's change of −0.20 eV would give 4.06 eV.", "The bowing has no value, since the end members' structures differ too much. Taken as they stand, the gaps would give 38.22 eV.", "That figure is of the gap at zone-boundary point k = (0, 0.5, 1), which is 14.09 eV in AlF3 and 3.42 in IrF3.", "In the form that it relaxes to, IrF3 has a gap of 3.23 eV.", "IrF3 keeps this space group, but differs much from AlF3 in its atoms' places or its cell's shape, and the mixing energy and Vegard's law are taken from that form.", "The structure is the supercell's average, in AlF3's symmetry, and the atoms lie up to 0.33 Å from its sites. A learned potential took the relaxation's first steps, and DFT finished it."]}, "run_times": {"this_property": ["r²SCAN single point, 7 runs (8 atoms): from 5 s (5×5×5 k-mesh, spin-polarised) to 8 s (128 k-points) on 4 vCPUs (AMD EPYC), summing to 47 s.", "r²SCAN relaxation, 3 runs (8 atoms): from 5 s (5×5×5 k-mesh, 6 steps) to 8 s (100 k-points, 6 steps) on 4 vCPUs (AMD EPYC), summing to 20 s.", "r²SCAN relaxation (128 atoms, 2×2×2 k-mesh, 4 steps): 70 s on 16 vCPUs (AMD EPYC).", "r²SCAN single point with band energies, 6 runs (8 atoms): from 4 s (5×5×5 k-mesh, bands at 3 k-points) to 10 s (100 k-points, bands at 90 k-points) on 4 vCPUs (AMD EPYC), summing to 36 s.", "r²SCAN single point with band energies (128 atoms, 1 k-point, bands at 5 k-points): 27 s on 16 vCPUs (AMD EPYC).", "The learned potential PET-MAD, first guess at the structure, which DFT may not use (8 atoms): 9 s on 4 vCPUs (Intel Xeon).", "The learned potential PET-MAD, relaxations of the shaken end members, with the choice of their supercell (128 atoms): 80 s on 4 vCPUs (AMD EPYC).", "HSE06 single point with band energies, 4 runs (8 atoms, bands at 3 k-points): from 9 s (4×4×4 k-mesh) to 14 s (16 k-points) on 16 vCPUs (AMD EPYC), summing to 45 s.", "icet and the learned potential PET-MAD, search for a special quasirandom structure, and its relaxation to start DFT from (128 atoms): 2.1 min on 4 vCPUs (AMD EPYC).", "r²SCAN+SOC single point with band energies, 2 runs (8 atoms, 16 k-points, bands at 3 k-points): 7 to 8 s each on 4 vCPUs (AMD EPYC).", "r²SCAN+SOC single point with band energies (128 atoms, 1 k-point, bands at 1 k-point): 60 s on 16 vCPUs (AMD EPYC).", "HSE06 single point with unfolded bands (128 atoms, 1 k-point, bands at 3 k-points): 20 min on 16 vCPUs (AMD EPYC).", "Together these used 6.6 vCPU-hours.", "Its runs, timed or not, include those on its pure end members."]}}